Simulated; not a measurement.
{"film": "amorphous InGaZnO₄", "defect": "an oxygen vacancy", "method": "Plane-wave PAW DFT in VASP 6.6.1, with the potentials In_d, Ga_d_GW, Zn, O and H, at 450 eV, in a periodic amorphous cell of about 72 metal atoms, made self-consistent at the one k-point (¼, ¼, ¼). Each run begins with a rough one in PBEsol, which in a charged cell gives a BRMIX warning, as it starts from neutral atoms. Every run is a single point at a structure that r²SCAN relaxed in our DFT code, in a cell that a learned potential had quenched. A defect's structure is a minimum from a search about one site. It needn't be the lowest there, nor its charge the stable one. The cell has one defect for about 100 O, and a uniform background cancels any charge. Its O are matched to the perfect film's by the least movement, which also names any vacant site, and a distance from the defect is from the nearest of that site and its H. r²SCAN and LAK are meta-GGAs, and HSE06 is a screened hybrid. A shift is a core electron's binding energy, as XPS sees it, less its element's mean in the perfect cell. An initial-state shift has no hole, and is that of the depth of r²SCAN's 1s level, for the metals too. A shift with the hole comes from the cost in total energy of taking an electron from one atom's O 1s, In 3d, Ga 2p or Zn 2p shell and out of the cell, while the valence electrons relax, without spin, and the atoms and the other core electrons are held. That cost less the 1s level's depth is set against its mean over eight O, or two atoms of that metal, drawn at random from the perfect cell, and the difference is added to the initial-state shift. A defect's cell is aligned with the perfect one on the levels of the half of the atoms that lie furthest from the defect. The atoms described are any hydroxyl's O, the nearest metal to any H on metal and, where electrons are trapped, the nearby metal or pair of metals whose spheres gain most s electrons in r²SCAN. Beside an H, those must also match the metals that hold the electrons in our DFT code. If that leaves no O or no metal, the most changed one is added, which is that within 4 Å whose 1s level the defect moves most, up or down. In, Ga and Zn count as bonded to O within 2.65, 2.35 and 2.5 Å, and to H within 2.45, 2.2 and 2.25, and H to O within 1.3.", "film's_making": "The film is modelled by 8 cubic, periodic and stoichiometric cells of 168 atoms, with no surface and no hydrogen of their own. A learned potential cooled each from a melt, at 10 K/ps from 1,900 to 700 K, at no pressure. r²SCAN relaxed the cells to zero pressure, though a cube keeps a shear stress of about 1 GPa, and aged them: it put a vacancy (neutral, and +2) or a proton at each O, or a hydride beside each metal atom, relaxed, undid that and relaxed again, and kept any form that was over 0.04 eV lower with no O–O or metal–metal bond. A wider search can still find lower ones. A sputtered or ALD film isn't made so, and its structure may differ.", "known_errors": "An initial-state shift can have the wrong sign beside a defect: in our first 450 or so defects, r²SCAN's hole added 0.4 to 1.0 eV at a hydroxyl, and took 0.3 to 1.0 eV from a metal with trapped electrons, 0.2 ± 0.1 from a hydride's metal and 0.1 ± 0.2 from an O beside a vacancy. Beside a charged defect that was alone, with no free carriers, the shifts would be roughly 0.2 eV higher for each positive charge and lower for each negative one, which can be 100% of them, and that isn't added. The few drawn atoms leave the zero of the shifts with a hole unsure by about 0.04 eV, or 8% of a shift of 0.5 eV. In five defects' cells, a cutoff of 600 eV or four k-points moved r²SCAN's shifts by at most 0.01 eV, or 2% of their mean size. Between gases, such shifts were within about 5% of those of PySCF with all electrons, though each metal had only two or three gases. No larger cell was tried, and no second code has repeated a film.", "lab_check": "Against hydroxyls' measured O 1s shifts in eight crystalline hydroxides and oxyhydroxides, r²SCAN's were 14% (0.16 eV) off on average, mostly too small, which passes our bar of 25%. LAK's and HSE06's were 12% off. In amorphous InGaZnO₄, ZnGa₂O₄ and ZnAl₂O₄, seven separations of O 1s from a metal's line, less the same in that metal's own oxide, were 92% (0.23 eV) off in r²SCAN, which misses that bar, though the sources themselves scatter by 0.1 to 0.3 eV. The shifts of metal–metal bonds in GaSe and InSe had the right sign and were 33% too small, but are too few for a test. No shift at a vacancy or a hydride was checked.", "series": "XPS shifts: oxygen vacancies in amorphous InGaZnO₄", "cell": {"name": "cell 7, site 117", "atoms_with_no_defect": "In24 Ga24 Zn24 O96", "side_Å": 12.85, "film's_density_g/cm³": 5.84}, "charge": "+2", "metals_about_the_vacant_site_in_the_perfect_film": "InGaZn", "atoms_within_4_Å_of_the_defect_or_described_below,_by_their_numbers_in_this_cell,_xyz_in_Å": "the vacant site: 0.00 0.00 0.00; O 133: 0.27 1.00 -1.29; In 2: -0.93 1.40 0.25; Zn 68: 1.82 -0.19 -0.96; O 154: 1.13 -2.00 -1.03; O 103: -1.77 0.70 2.09; O 88: 0.78 1.12 2.49; Zn 69: -0.59 -2.52 -1.51; O 79: 0.46 -1.77 2.48; Ga 42: -0.45 -0.22 3.06; O 82: 3.08 0.68 0.24; O 96: -2.96 1.19 -0.32; O 89: -1.67 -1.30 -2.59; Ga 37: 2.51 1.42 1.81; Zn 63: 1.06 2.33 -2.46; O 87: -1.18 3.38 0.78; O 155: 2.39 -0.07 -2.81; Ga 44: -0.31 -3.35 1.67; In 6: -3.38 -0.54 -1.57", "about_this_form": ["The film doesn't go back once this defect is undone, so its changes include a lasting rearrangement."], "atoms": [{"line": "O 1s of atom 154", "is": "the most changed O within 4 Å", "neighbours_(and_how_many_O_each_metal_has)": "Ga at 1.80 Å (4 O), Zn at 1.86 Å (4 O), Zn at 1.94 Å (4 O)", "from_the_defect_Å": 2.52, "in_the_perfect_film": "Ga at 1.84 Å (4 O), Zn at 1.93 Å (4 O), Zn at 2.05 Å (4 O), Zn at 2.27 Å (6 O)", "moved_from_there_Å": 0.54, "initial-state_shift_in_r²SCAN_eV": -0.14, "of_which_the_change_from_the_perfect_film_eV": -0.41, "shift_with_the_hole_eV": {"r²SCAN": -0.04, "LAK": -0.03, "HSE06": -0.06}}, {"line": "Zn 2p of atom 68", "is": "the most changed metal within 4 Å", "neighbours": "O at 1.94, 1.94, 1.95 and 1.98 Å; nearest metal Zn at 3.03 Å", "from_the_defect_Å": 2.07, "in_the_perfect_film": "O at 1.93, 1.94, 2.01 and 2.05 Å; nearest metal Zn at 3.09 Å", "moved_from_there_Å": 0.12, "initial-state_shift_in_r²SCAN_eV": -0.67, "of_which_the_change_from_the_perfect_film_eV": -0.47, "shift_with_the_hole_eV": {"r²SCAN": -0.75, "LAK": -0.79, "HSE06": -0.75}}], "other_atoms_within_4_Å": {"columns": "the atom (and its neighbours), its distance from the defect in Å, its initial-state shift in r²SCAN, and the change in that from the perfect film, in eV", "rows": ["O 133 (InZn2) 1.66 -0.12 0.19", "In 2 (4 O, was 5 O) 1.69 0.21 -0.18", "O 103 (In2Ga) 2.82 0.34 -0.08", "O 88 (Ga2Zn) 2.84 -0.04 -0.03", "Zn 69 (4 O) 2.99 0.19 -0.25", "O 79 (Ga3) 3.08 0.40 -0.34", "Ga 42 (4 O) 3.10 0.33 0.24", "O 82 (GaZn2) 3.16 -0.29 0.16", "O 96 (In3Zn) 3.20 0.14 -0.13", "O 89 (In2Zn2) 3.34 0.61 0.17", "Ga 37 (4 O) 3.40 -0.40 0.07", "Zn 63 (4 O, was 5 O) 3.55 0.31 0.05", "O 87 (In2Ga) 3.66 0.03 -0.23", "O 155 (InZn2, was InZn3) 3.69 -0.75 -0.29", "Ga 44 (5 O) 3.75 0.31 -0.17", "In 6 (5 O) 3.76 -0.14 -0.10"]}, "initial-state_shifts_in_r²SCAN_of_the_cell's_95_O": {"mean_change_from_the_perfect_film_of_the_10_within_4_Å_eV": -0.1, "greatest_eV": {"here": 0.91, "at_the_same_sites_in_the_perfect_film": 0.81}, "number_over_+0.8_eV": {"here": 1, "at_the_same_sites_in_the_perfect_film": 1}}, "rough_addition_to_the_shifts_beside_the_defect_if_it_were_alone,_with_no_background_or_free_carriers,_as_a_point_charge_in_the_film's_calculated_static_permittivity_eV": 0.4, "mean_seconds_for_one_hole_on_16_vCPUs,_with_the_last_two_starting_from_r²SCAN's_orbitals": {"the start in PBEsol": 216, "r²SCAN": 376, "LAK": 392, "HSE06": 2339}, "run_times": ["r²SCAN ground state, with core levels and field gradients, in VASP, 2 runs (167 to 168 atoms): 541 to 617 s each on 16 vCPUs (AMD EPYC).", "single points with a core hole in r²SCAN, then LAK, then HSE06, in VASP, 2 runs (167 atoms): 2,520 to 4,130 s each on 16 vCPUs (Intel Xeon).", "LAK ground state, with core levels and field gradients, in VASP (167 atoms): 973 s on 16 vCPUs (AMD EPYC).", "HSE06 ground state, with core levels and field gradients, in VASP (167 atoms): 2,879 s on 16 vCPUs (Intel Xeon)."]}